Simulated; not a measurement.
{"formula": "Pd5As", "space_group": "C2/m", "property": "plasma frequency and Fermi velocity", "method": {"name": "r²SCAN", "program": "The DFT code and BoltzTraP2 26.3.1", "known_error": "In our tests on 28 metals, its plasma frequencies missed the measured ones by 13% in the median and were mostly too high, most of all in the magnets Fe and FeSn, at 1.7 and 2.6 times the measured."}, "notes": ["BoltzTraP2 interpolated the bands from 2414 irreducible k-points. The sums over the Fermi surface are at 300 K, without spin–orbit coupling. The plasma frequency is Drude's, unscreened. All electrons are taken to have one mean free path λ, which isn't calculated. Correlations that make electrons heavier are left out.", "The remaining notes are on the crystal's structure and ground state.", "A measured crystal that otherwise matches it is reported with a distortion to a lower symmetry, which the calculated one lacks."], "values": {"plasma_frequency_eV": 3.54, "rms_fermi_velocity_1e5_m_per_s": 3.85, "resistivity_times_mean_free_path_1e-16_ohm_m2": 15.9, "lowest_plasma_frequency_eV": 3.39, "highest_plasma_frequency_eV": 3.72, "resistivity_times_mean_free_path_along_best_axis_1e-16_ohm_m2": 14.5, "resistivity_times_mean_free_path_along_worst_axis_1e-16_ohm_m2": 17.3}, "structure": {"cell": {"a": 5.557, "b": 7.755, "c": 8.516, "beta": 98.82}, "sites": [["Pd", "4g", 0, 0.1832, 0], ["Pd", "4i", 0.2567, 0, 0.5065], ["Pd", "4i", 0.3572, 0, 0.8522], ["Pd", "8j", 0.0372, 0.239, 0.6742], ["As", "4i", 0.2274, 0, 0.2137]], "relaxed_in": "r²SCAN", "starting_structure": "a measured one from the Crystallography Open Database"}, "ground_state": {"method": "r²SCAN", "program": "dft", "energy_above_hull_meV_per_atom": 0, "magnetic_order": "none"}, "notes_on_the_results": {"notes": ["The plasma frequency is 3.72 eV at 36° from a, 3.50 along b and 3.39 at 36° from the normal to the ab plane, with a root mean square of 3.54.", "The resistivity times λ is 14.5 × 10⁻¹⁶ Ω m² at 25° from a, 16.0 along b and 17.3 at 25° from the normal to the ab plane, with a harmonic mean of 15.9.", "The remaining notes are on the crystal's structure and ground state.", "The crystal's relaxation began in space group C2 with 12 atoms in the primitive cell, and ended within 0.03 Å of the higher symmetry of space group C2/m."]}, "run_times": {"this_property": ["r²SCAN single point with band energies, 9 runs (12 atoms, 252 k-points): from 14 s (bands at 125 k-points) to 36 s (bands at 804 k-points) on 16 vCPUs (AMD EPYC), summing to 3.9 min.", "BoltzTraP2, band interpolation and Boltzmann transport, 4 runs (12 atoms, 9 bands): from 4 s (324 irreducible k-points) to 25 s (2,414 irreducible k-points) on 4 vCPUs (AMD EPYC), summing to 39 s.", "Together these used 65 vCPU-minutes."]}}